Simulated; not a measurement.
{"formula": "HgGa4Sb4Te", "space_group": "R3m", "property": "self-trapping of a carrier as a small polaron", "of": {"carrier": "electron"}, "method": {"name": "r²SCAN+rVV10 supercell at one k-point, searched from several distortions in PBEsol, with the carrier's self-interaction avoided by taking its energy from an orbital of the distorted, neutral cell and its forces from a run with a twentieth of it", "program": "VASP 6.6.1, with our DFT code for the permittivities", "known_error": "In 34 cases in oxides and halides, of which only three were free holes, it agreed with measurement on whether a carrier traps itself."}, "notes": ["A starting distortion around a single atom was calculated for Ga, and for no other element. A lower state may have been missed, since the starting structures covered three of the four sites of Ga.", "Only a few of the crystal's bonds and sites were distorted, so a trap elsewhere isn't ruled out.", "The values leave out spin–orbit coupling.", "The remaining notes are on the crystal's structure and ground state.", "Without spin–orbit coupling, a narrow gap in r²SCAN+rVV10 of a compound of Sb, Te, Hg or Tl can be too wide as well as too narrow.", "With spin–orbit coupling a gap in r²SCAN+rVV10 is usually too narrow, so it needn't be nearer the real one than the gap without."], "values": {"trapping_energy_eV": 0.0}, "structure": {"cell": {"a": 4.352, "c": 54.059}, "sites": [["Hg", "3a", 0, 0, 0], ["Ga", "3a", 0, 0, 0.196], ["Ga", "3a", 0, 0, 0.3993], ["Ga", "3a", 0, 0, 0.594], ["Ga", "3a", 0, 0, 0.7976], ["Sb", "3a", 0, 0, 0.0502], ["Sb", "3a", 0, 0, 0.245], ["Sb", "3a", 0, 0, 0.4483], ["Sb", "3a", 0, 0, 0.8466], ["Te", "3a", 0, 0, 0.6425]], "relaxed_in": "r²SCAN+rVV10", "starting_structure": "a calculated one, made by putting other elements into a structure from the Materials Project or the Crystallography Open Database and relaxing it with the learned potential PET-OMat"}, "ground_state": {"method": "r²SCAN+rVV10", "program": "our DFT code", "energy_above_hull_meV_per_atom": 15, "magnetic_order": "none"}, "notes_on_the_results": {"notes": ["The supercell has 70 atoms, and its images lie 11.5 Å apart. In that cell, at one mean-value k-point, away from Γ, VASP relaxed three starting distortions with PBEsol, in which none bound the electron, and then the likeliest of them with r²SCAN+rVV10. In r²SCAN+rVV10, at that k-point, the undistorted cell's lowest empty orbital is 47% on Ga, 36% on Sb, 10% on Hg and 6% on Te, counting only what lies within spheres about the atoms, which would miss much of it if it is s-like.", "No self-trapped electron was found. From the likeliest starting structure it spread too far to count as localised in both functionals, even when the forces that it exerts on the atoms were artificially increased. So the trapping energy is given as 0. A large polaron, wider than the cell, isn't ruled out."]}, "run_times": {"this_property": ["Our DFT code, r²SCAN single point, 2 runs (10 atoms): 8 s (49 k-points) and 14 s (169 k-points) on 4 vCPUs (AMD EPYC).", "Our DFT code, r²SCAN single point with band energies, 3 runs (10 atoms, 100 k-points): from 12 s (bands at 3 k-points) to 18 s (bands at 55 k-points) on 4 vCPUs (AMD EPYC), summing to 47 s.", "Our DFT code, r²SCAN DFPT permittivity and Born charges with their ground state (10 atoms, 25 k-points): 5.8 min on 4 vCPUs (AMD EPYC 9R45).", "Our DFT code, r²SCAN DFPT Γ-point phonons with their ground state (10 atoms, 25 k-points): 52 min on 4 vCPUs (Intel Xeon 6975P-C)."]}}